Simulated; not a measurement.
{"formula": "NbV3O8", "space_group": "Cm", "property": "a calculation that gave no result", "of": {"calculation": "a slab", "settings": {"faces": 3, "most_electrons": 3000, "hybrid_electrons": 1650, "states": true, "thickness": 12, "hybrid": true}, "face": "(2 0 1)", "cut": "2 of 2"}, "method": {"name": "a slab, for the crystal as relaxed in r²SCAN+U (U = 1 eV on V)", "program": "dft"}, "notes": ["The remaining notes are on the crystal's structure and ground state.", "In our tests on oxides, the gap in r²SCAN with a U missed measured ones by 0.5 eV on average, and was about as often too wide as too narrow.", "r²SCAN+U can choose the wrong magnetic order, or give one to a crystal that really has none."], "structure": {"cell": {"a": 12.191, "b": 3.794, "c": 6.59, "beta": 106.45}, "sites": [["Nb", "2a", 0, 0, 0], ["V", "2a", 0.0998, 0, 0.5808], ["V", "2a", 0.2956, 0, 0.9725], ["V", "2a", 0.3963, 0, 0.5445], ["O", "2a", 0.0635, 0, 0.2816], ["O", "2a", 0.1352, 0, 0.9068], ["O", "2a", 0.2497, 0, 0.6453], ["O", "2a", 0.3332, 0, 0.2889], ["O", "2a", 0.4617, 0, 0.9357], ["O", "2a", 0.5569, 0, 0.5713], ["O", "2a", 0.8342, 0, 0.9837], ["O", "2a", 0.9371, 0, 0.6283]], "relaxed_in": "r²SCAN+U (U = 1 eV on V)", "starting_structure": "a calculated one from the Materials Project"}, "ground_state": {"method": "r²SCAN+U", "program": "dft", "energy_above_hull_meV_per_atom": 30, "magnetic_order": "antiferromagnetic"}, "notes_on_the_results": {"notes": ["The slab of (2 0 1) gave no values. A run needed more time or memory than it was given."]}, "run_times": {"this_calculation": ["The learned potential PET-OMat, first guess at the structure, which DFT may not use (24 atoms): 17 s on 4 vCPUs (Intel Xeon).", "The learned potential PET-OMat, screening and relaxations of candidate slabs, 7 runs: from 9 s (at most 96 atoms) to 6.7 min (at most 96 atoms, 11 faces) on 16 vCPUs, summing to 25 min.", "r²SCAN+U single point, 21 runs (spin-polarised): from 8 s (24 atoms, 42 k-points) to 24 min (72 atoms, 72 k-points, cell with vacuum) on 16 vCPUs, summing to 93 min.", "r²SCAN+U single point (120 atoms, 48 k-points, spin-polarised, cell with vacuum): 26 min on 32 vCPUs (Intel Xeon).", "r²SCAN+U relaxation in a fixed cell, 5 runs (spin-polarised): from 30 s (24 atoms, 42 k-points, 6 steps) to 16 min (144 atoms, 3 k-points, cell with vacuum, 20 steps) on 16 vCPUs (AMD EPYC), summing to 33 min.", "r²SCAN+U single point, with its SCF unconverged, 2 runs (120 atoms, 6 k-points, spin-polarised, cell with vacuum): 66 min to 2.0 h each on 16 vCPUs.", "r²SCAN+U single point, out of memory (120 atoms, 6 k-points, spin-polarised, cell with vacuum): 8 s on 32 vCPUs (Intel Xeon).", "r²SCAN+U single point with band energies (24 atoms, 24 k-points, bands at 1 k-point, spin-polarised): 9 s on 16 vCPUs (AMD EPYC).", "HSE06 single point with band energies (24 atoms, 24 k-points, bands at 2 k-points, spin-polarised): 45 s on 16 vCPUs (AMD EPYC).", "Together these used 103 vCPU-hours."]}}